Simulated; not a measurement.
{"formula": "YHgIn2", "space_group": "P4/mmm", "property": "optical response and colour of a metal", "method": {"name": "r²SCAN", "program": "dft", "known_error": "In our tests on 21 metals, its reflectance near 633 nm missed the measured one by 4 percentage points in the median, but by 19 to 28 in copper, TiN and AuAl₂, and in an earlier test by 38 in VN."}, "notes": ["The spectrum is that of independent particles, without local fields or spin–orbit coupling. The free electrons' damping isn't calculated, but taken as 0.1 eV. The transitions between bands are smeared by 0.1 eV, and their lifetimes, which would smooth peaks and dips, are left out.", "A reflectance is a flat surface's at normal incidence, and the colour is that of its mirror reflection in daylight. They and ε are means over polarisations. The film is free-standing and has that mean ε, and the sunlight is AM1.5G. The sphere is far smaller than the wavelength, and a value for a range is a mean over photon energy.", "The lowest plasmon is taken as the first energy at which ε₁ rises through zero with an ε₂ under 2, or under 5 if that zero is sharp. The strongest peak of energy loss can lie far higher. Over 8 eV ε₁ often grazes zero, so the plasmon can be many eV wide, and another zero could have counted. Its energy hasn't been tested against measurement."], "structure": {"cell": {"a": 4.589, "c": 4.556}, "sites": [["Y", "1a", 0, 0, 0], ["Hg", "1c", 0.5, 0.5, 0], ["In", "2e", 0, 0.5, 0.5]], "relaxed_in": "r²SCAN", "starting_structure": "a calculated one from the Alexandria database"}, "values": {"unscreened_plasma_energy_of_free_electrons_eV": 5.61, "polarisation_of_plasmon_and_onset": "none, as they are those of the mean ε", "lowest_plasmon_eV": 11.92, "interband_onset_eV": null, "reflectance_percent": {"450 nm": 70, "550 nm": 74, "633 nm": 74, "650 nm": 74}, "permittivity_at_633_nm": {"ε1": -20, "ε2": 24}, "interband_ε2": {"0.5 eV": 21, "0.75 eV": 45, "1 eV": 61, "1.25 eV": 67, "1.5 eV": 45, "2 eV": 23, "3 eV": 7.9, "5 eV": 6.8}, "plasmonic_quality_−ε1/ε2_at_633_nm": 0.81, "colour_CIELAB": {"L*": 89, "a*": -2, "b*": 3, "C*": 3}, "sunlight_absorbed_by_an_opaque_piece_percent": 28, "daylight_through_a_10_nm_film_percent": 19, "width_of_hyperbolic_range_eV": 0.0, "absorption_of_a_small_sphere_in_water_um2_per_um3": {"400 to 700 nm": 15, "700 to 1350 nm": 2.5}, "mean_interband_ε2_from_800_to_2500_nm": 51}, "ground_state": {"method": "r²SCAN", "program": "dft", "energy_above_hull_meV_per_atom": 0, "magnetic_order": "none"}, "notes_on_the_results": {"notes": ["The free electrons' plasma energy is 5.61 eV (5.6 across c and 5.7 along c). The mean ε₁ first rises through zero at 0.70 eV, but with an ε₂ of 48 that is too damped to count as a plasmon. The lowest zero that is sharp, or has little loss, is the plasmon at 11.92 eV.", "Up to 8 eV, the mean ε₂ of the transitions between bands has a local peak of 67 at 1.2 eV. It is already over 1 at 0.3 eV, the lowest energy that is looked at, so no onset is given. A clear window, in which it stays under 1 just above the plasmon, is looked for only where the plasmon lies under 5 eV.", "The absorption of a small sphere of it in water has no strong, clear peak between 0.5 and 5 eV, but rises to 79 μm² per μm³ by 5 eV. The sphere's plasmon needs ε₁ near −3.5 and a small ε₂.", "From 0.68 eV to 0.79 eV, ε₁ is negative for one polarisation and positive for another, and that is the widest of several such stretches. But to count as hyperbolic it has to be larger in size than ε₂ in both, and no such range is 0.05 eV wide. Within that stretch it comes nearest at 0.72 eV, where ε is 7.1 + 53i across c and −6.5 + 42i along c."]}, "run_times": {"this_property": ["r²SCAN single point with independent-particle optics (4 atoms, 588 k-points, 294-point k-mesh for the optics, 63 bands, k·p interpolation between the k-points): 18 s on 4 vCPUs (AMD EPYC)."]}}